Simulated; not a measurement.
{"formula": "Cu3TaS4", "space_group": "P-43m", "property": "point defect", "of": {"defect": "W on Ta's site"}, "method": {"name": "r²SCAN supercell at one k-point, searched from several starting structures in PBEsol, corrected for its size, and set against HSE06's band edges", "program": "VASP 6.6.1, with our DFT code for the band edges and the permittivity, and pydefect 0.10.1 for the correction"}, "notes": ["Charges from +1 to −1 were calculated, in a supercell of 48 atoms whose images lie 9.5 Å apart. There, at one mean-value k-point, away from Γ, VASP relaxed eleven defect structures with PBEsol, and then, with r²SCAN, the best at each charge that the defect held. A relaxation stops, often at its first step in the second functional, once it is predicted to gain under 4 meV more in the first or 8 meV in the second, and that gain is counted. One that runs out of steps may have up to 50 meV left. The size correction (after Kumagai and Oba) uses a static permittivity of 6.1.", "Where W has a partly filled d or f shell, its levels are less sure, since r²SCAN misplaces such a shell.", "Each charge's spin was chosen at a k-point that splits degenerate levels, and in PBEsol unless another came close there, so a higher one may be the true one. Only the nearest neighbours are listed, so longer bonds may be left out. HSE06 often makes so wide a gap too narrow, by a few tenths of an eV or, in the widest, by over 2 eV, so levels may lie further from one edge or both than is given, and one just inside the true gap may be missed. The edges' error also passes into the formation energies of charged states, and of those with a shallow or localised carrier.", "Spin–orbit coupling is left out, though it is strong in the 5d shell of W, so any level or spin that involves that shell is less sure.", "The remaining notes are on the crystal's structure and ground state.", "r²SCAN puts Cu's and Ag's filled d levels too high, so such a compound's gap is typically 0.6 to 1.1 eV too narrow, and can close."], "caution": "Some of these results are doubtful; see the notes after them.", "structure": {"cell": {"a": 5.493}, "sites": [["Cu", "3c", 0, 0.5, 0.5], ["Ta", "1b", 0.5, 0.5, 0.5], ["S", "4e", 0.2576, 0.2576, 0.2576]], "relaxed_in": "r²SCAN", "starting_structure": "a calculated one from the Materials Project"}, "values": {"host_band_gap_eV": 2.92, "stable_charges": [1, 0, -1], "transition_levels": [{"charges": "+1/0", "above_valence_band_eV": 1.82, "below_conduction_band_eV": 1.09}, {"charges": "0/-1", "above_valence_band_eV": 2.66, "below_conduction_band_eV": 0.26}], "formation_energy_with_fermi_level_at_valence_band_top_eV": {"+1": -0.87, "0": 0.96, "-1": 3.61}, "formation_energy_with_fermi_level_in_mid_gap_eV": 0.59, "growth_for_these_energies": {"favours_the_defect": "most", "chemical_potentials_from_elements_at_0_K_eV": {"W": -1.98, "Ta": -3.69}, "in_equilibrium_with": ["solid Cu₃S₂ (structure by analogy)", "solid WS₂ from the Materials Project"]}, "unpaired_electrons": {"+1": 0, "0": 1, "-1": 2}, "capture_of_a_carrier": {"charge_before": 0, "captures": "hole", "zero_phonon_line_eV": 1.82, "relaxation_energy_eV": 0.07, "mean_phonon_energy_meV": null, "huang_rhys_factor": null, "classical_barrier_to_nonradiative_capture_eV": null, "emission_peak_if_radiative_eV": 1.76, "emission_width_at_300_K_eV": 0.14}}, "ground_state": {"method": "r²SCAN", "program": "our DFT code", "energy_above_hull_meV_per_atom": 0, "magnetic_order": "none"}, "notes_on_the_results": {"notes": ["Aligned by the mean electrostatic potential, HSE06's valence-band top lies 0.64 eV below r²SCAN's, and its conduction-band bottom 0.18 eV above r²SCAN's, whose gap is 2.10 eV with the supercell's settings. These values leave out spin–orbit coupling, which narrows the ground state's gap by 0.05 eV. Unless it is said below, a deep level stays put while those edges move, so its depth changes by that edge's shift.", "At a charge of +1, it has 4 S at 2.26 Å and 6 Cu at 2.72 Å, where Ta had 4 S at 2.31 Å and 6 Cu at 2.75 Å. At a charge of 0, with one unpaired electron and 65% of the atoms' spin on one W, it has 4 S at 2.28 Å and 6 Cu at 2.73 Å, where Ta had 4 S at 2.31 Å and 6 Cu at 2.75 Å. At a charge of −1, with two unpaired electrons and 63% of the atoms' spin on one W, it has 4 S at 2.32 Å and 6 Cu at 2.73 to 2.76 Å, where Ta had 4 S at 2.31 Å and 6 Cu at 2.75 Å.", "At a charge of 0 the defect can capture a hole from the valence-band top, which frees 1.82 eV. The atoms then move, by 0.4 amu^½ Å in mass-weighted distance, and give 0.07 eV to phonons, so the emission peaks at 1.76 eV. They relax too little within the cell for the phonons' energy to be told from noise, but by a classical estimate the band is 0.14 eV wide at half its height at 300 K. As it came, that energy is 47 meV, for a Huang–Rhys factor of 1.4, which is only for information. The two states' parabolas cross 11.9 eV up, which is the classical barrier to capture without light. Any error in HSE06's gap passes into these energies. This isn't the light of a transition within W's own d or f shells, which wasn't calculated. With so little relaxation the barrier can't be told from noise either. In our tests in GaN, this method's emission peaks were 0.15 to 0.9 eV too low.", "With the Fermi level less than 0.87 eV above the valence-band top its energy is below zero, so it would form until it had pushed the Fermi level back."], "on_the_method": {"known_error": "Twenty donors' levels were 0.15 eV from measured ones on average, but the seven deeper than 0.1 eV were 0.4 off and the worst 1.4; formation energies were 0.5 eV off for Schottky and Frenkel pairs, nearly all in halides, and a like calculation of neutral oxygen vacancies was 0.8 eV off."}}, "run_times": {"this_property": ["Our DFT code, r²SCAN single point (8 atoms, 54 k-points): 5 s on 4 vCPUs (AMD EPYC 9R45).", "Our DFT code, HSE06 single point with band energies (8 atoms, 54 k-points, bands at 4 k-points): 18 s on 16 vCPUs (AMD EPYC).", "Our DFT code, r²SCAN single point with band energies (8 atoms, 108 k-points, bands at 4 k-points): 3 s on 4 vCPUs (AMD EPYC).", "Our DFT code, r²SCAN DFPT Γ-point phonons, permittivity and Born charges with their ground state (8 atoms, 5×5×5 k-mesh, further k-points of its own for the field's response): 19 s on 16 vCPUs (AMD EPYC).", "pydefect, finite-size charge corrections, 13 runs: 2 s each on 4 vCPUs, summing to 26 s.", "Its runs, timed or not, include those on the perfect crystal, and any on an element, but not those behind its hull of competing phases."]}}